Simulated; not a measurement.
{"formula": "Ca3Cu3(PO4)4", "space_group": "P2_1/c", "property": "magnetic ground state among collinear orders", "method": {"name": "r²SCAN+U (U = 3 eV on Cu)", "program": "dft", "known_error": "It can choose the wrong order, or give one to a crystal that really has none, and on three antiferromagnets of divalent Cu in our tests, r²SCAN with a U made the strongest coupling 1.3 to 1.9 times the measured one. Its competing phases and elements may have used one too. Put on one zero, their energies agreed within 0.13 meV per atom in nine of ten, but about one magnetic run in fifty ended in another state."}, "notes": ["The moments are spins alone, and a site's is that within a sphere whose radius is about 0.4 of its atom's shortest bond.", "A label such as Cu1 counts that element's sites, in the structure's order.", "In our tests on ten oxides and oxychlorides of divalent Cu, the gap in r²SCAN with a U missed measured ones by 0.4 eV on average, and was from 1.0 too narrow to 0.4 too wide."], "caution": "Some of these results are doubtful; see the notes after them.", "structure": {"cell": {"a": 8.92, "b": 4.903, "c": 16.572, "beta": 118.36}, "sites": [["Ca", "2a", 0, 0, 0], ["Ca", "4e", 0.3043, 0.0383, 0.2653], ["Cu", "2d", 0.5, 0, 0.5], ["Cu", "4e", 0.2026, 0.5252, 0.3803], ["P", "4e", 0.034, 0.5155, 0.1597], ["P", "4e", 0.4377, 0.5087, 0.5941], ["O", "4e", 0.0317, 0.6731, 0.6431], ["O", "4e", 0.0909, 0.1442, 0.601], ["O", "4e", 0.1426, 0.5724, 0.8532], ["O", "4e", 0.1738, 0.0385, 0.7605], ["O", "4e", 0.2637, 0.5531, 0.509], ["O", "4e", 0.4286, 0.1912, 0.9178], ["O", "4e", 0.4362, 0.5967, 0.681], ["O", "4e", 0.5009, 0.7101, 0.8994]], "relaxed_in": "r²SCAN+U (U = 3 eV on Cu)", "starting_structure": "a measured one from the Crystallography Open Database"}, "values": {"magnetic_order": "ferrimagnetic", "kind_of_order_is_decided_in_this_method": false, "net_moment_μB_per_formula_unit": 1.0, "magnetisation_T": 0.037, "site_moments_μB": {"Cu1": -0.72, "Cu2": 0.74, "O3": 0.04, "O4": 0.06, "O5": 0.04, "O8": -0.06}, "list_of_orders": [{"order": "spins opposed in all of the Cu1–Cu2 pairs at 3.38 Å, all at 3.55 Å, none of the Cu2–Cu2 pairs at 4.78 Å and all at 6.52 Å", "energy_meV_per_magnetic_atom": -5.2}, {"order": "the ground state's order (spins opposed in all of the Cu1–Cu2 pairs at 3.38 Å, all at 3.55 Å, none of the Cu2–Cu2 pairs at 4.78 Å and none at 6.52 Å)", "energy_meV_per_magnetic_atom": -5.2}, {"order": "spins opposed in all of the Cu1–Cu2 pairs at 3.38 Å, all at 3.55 Å, all of the Cu2–Cu2 pairs at 4.78 Å and all at 6.52 Å", "energy_meV_per_magnetic_atom": -5.1}, {"order": "parallel spins", "energy_meV_per_magnetic_atom": 0}]}, "ground_state": {"method": "r²SCAN+U", "program": "dft", "energy_above_hull_meV_per_atom": 0}, "notes_on_the_results": {"notes": ["By their coarse meshes of k-points, the list's energies can be several meV off.", "The magnetic order is undecided, since the lowest states are too close to rank with confidence. One of them has opposed spins and no net moment, and the values are for another. Spins are opposed in all of the Cu1–Cu2 pairs at 3.38 Å and in all at 3.55 Å.", "This is the lowest state found from 21 collinear starts. The list's distances and energies, per Cu, are from rougher runs with fewer k-points, on the structure relaxed from parallel spins. With the full k-points, and relaxed only where that promised a gain, this state lies 5.2 meV per Cu below parallel spins. Relaxing this order promised next to no gain, so its structure is the one to which the parallel start relaxed. The list leaves out further states, from −5.1 up.", "The electrons with a U may settle in several states, and this is the lowest that a search found in this cell."]}}